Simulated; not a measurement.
{"formula": "MgCdTe2", "space_group": "Amm2", "property": "Raman spectrum", "method": {"name": "harmonic modes at Γ, from force constants by displacements in r²SCAN+rVV10, and Born charges and Raman tensors by perturbation theory in r²SCAN, with Placzek's formula for a powder's areas at 532 nm and 300 K, off resonance", "program": "The DFT code, with our own scripts for the modes, their symmetries and their areas", "known_error": "In our tests on 40 insulators, half of 110 measured Raman lines were met within 1.4%, and nine in ten within 7%; the line of largest area was the one that is measured strongest in 8 of 10 crystals (whose spectra we took from memory), and no efficiency was set against a measured one."}, "notes": ["Strongest means of largest area. Widths aren't calculated, and a narrow line may stand taller.", "Only a few kinds of bond are examined in naming a mode's motion, so it may also stretch others.", "Stability away from Γ wasn't calculated.", "The values leave out spin–orbit coupling.", "The remaining notes are on the crystal's structure and ground state.", "The gap in r²SCAN+rVV10 is typically 20 to 30% too narrow, by our tests.", "With spin–orbit coupling a gap in r²SCAN+rVV10 is usually too narrow, so it needn't be nearer the real one than the gap without."], "caution": "Some of these results are doubtful; see the notes after them.", "structure": {"cell": {"a": 4.646, "b": 9.172, "c": 12.755}, "sites": [["Mg", "2a", 0, 0, 0], ["Mg", "2a", 0, 0, 0.2619], ["Cd", "4e", 0.5, 0.246, 0.5106], ["Te", "2b", 0.5, 0, 0.3804], ["Te", "2b", 0.5, 0, 0.8739], ["Te", "4d", 0, 0.2512, 0.1382]], "relaxed_in": "r²SCAN+rVV10", "starting_structure": "a calculated one from the Alexandria database"}, "values": {"lines_allowed_by_symmetry": 21, "strongest_line_cm-1": 117, "strongest_line_percent_of_area": 44, "strongest_line_efficiency_1e-9_per_cm_per_sr": 1800, "total_efficiency_1e-9_per_cm_per_sr": 4000, "lines": [{"frequency_cm-1": 23, "symmetry": "B2", "area_percent_of_strongest": null, "kinetic_energy_and_motion": "Te 55%, Cd 41%"}, {"frequency_cm-1": 37, "symmetry": "B1", "area_percent_of_strongest": null, "kinetic_energy_and_motion": "Te 78%"}, {"frequency_cm-1": 40, "symmetry": "A2", "area_percent_of_strongest": null, "kinetic_energy_and_motion": "Te 51%, Cd 49%"}, {"frequency_cm-1": 54, "symmetry": "B2", "area_percent_of_strongest": 38, "kinetic_energy_and_motion": "Te 69%, Cd 26%"}, {"frequency_cm-1": 56, "symmetry": "A1", "area_percent_of_strongest": 3, "kinetic_energy_and_motion": "Te 66%, Cd 30%"}, {"frequency_cm-1": 65, "symmetry": "B1", "area_percent_of_strongest": 36, "kinetic_energy_and_motion": "Te 78%, Cd 17%"}, {"frequency_cm-1": 103, "symmetry": "A1", "area_percent_of_strongest": 29, "kinetic_energy_and_motion": "Te 62%, Cd 34%"}, {"frequency_cm-1": 110, "symmetry": "B2", "area_percent_of_strongest": 6, "kinetic_energy_and_motion": "Te 86%; stretches Cd–Te"}, {"frequency_cm-1": 117, "symmetry": "A1", "area_percent_of_strongest": 100, "kinetic_energy_and_motion": "Te 75%, Cd 19%; stretches Cd–Te"}, {"frequency_cm-1": 122, "symmetry": "B2", "area_percent_of_strongest": "<1", "kinetic_energy_and_motion": "Cd 52%, Te 46%; stretches Cd–Te"}, {"frequency_cm-1": 128, "symmetry": "A1", "area_percent_of_strongest": 10, "kinetic_energy_and_motion": "Te 69%, Cd 27%; stretches Cd–Te"}, {"frequency_cm-1": 140, "symmetry": "A2", "area_percent_of_strongest": "<1", "kinetic_energy_and_motion": "Cd 51%, Te 49%; stretches Cd–Te"}, {"frequency_cm-1": 141, "symmetry": "B1", "area_percent_of_strongest": 1, "kinetic_energy_and_motion": "Te 53%, Cd 46%; stretches Cd–Te"}, {"frequency_cm-1": 146, "symmetry": "A1", "area_percent_of_strongest": 2, "kinetic_energy_and_motion": "Cd 56%, Te 44%; stretches Cd–Te"}, {"frequency_cm-1": 148, "symmetry": "B2", "area_percent_of_strongest": "<1", "kinetic_energy_and_motion": "Te 57%, Cd 41%; stretches Cd–Te"}, {"frequency_cm-1": 210, "symmetry": "B2", "area_percent_of_strongest": 1, "kinetic_energy_and_motion": "Mg 88%; stretches Mg–Te"}, {"frequency_cm-1": 229, "symmetry": "A1", "area_percent_of_strongest": "<1", "kinetic_energy_and_motion": "Mg 84%; stretches Mg–Te"}, {"frequency_cm-1": 239, "symmetry": "B1", "area_percent_of_strongest": "<1", "kinetic_energy_and_motion": "Mg 90%; stretches Mg–Te"}, {"frequency_cm-1": 256, "symmetry": "B1", "area_percent_of_strongest": "<1", "kinetic_energy_and_motion": "Mg 84%, Te 16%; stretches Mg–Te"}, {"frequency_cm-1": 259, "symmetry": "B2", "area_percent_of_strongest": "<1", "kinetic_energy_and_motion": "Mg 87%; stretches Mg–Te"}, {"frequency_cm-1": 272, "symmetry": "A1", "area_percent_of_strongest": "<1", "kinetic_energy_and_motion": "Mg 93%; stretches Mg–Te"}], "optical_modes_by_where_symmetry_allows_them": {"Raman": "2A2", "Raman and infrared": "7A1 + 5B1 + 7B2"}, "mean_electronic_permittivity": 5.93}, "ground_state": {"method": "r²SCAN+rVV10", "program": "dft", "energy_above_hull_meV_per_atom": 71, "magnetic_order": "none"}, "notes_on_the_results": {"notes": ["Its lines under 50 cm⁻¹ aren't counted among the strongest, in the shares or in the efficiencies. They lie close to the laser's own line, and their areas go nearly as the inverse square of an unsure frequency. As calculated, and in percent of the strongest line above 50 cm⁻¹, those areas are 1 at 23, 2 at 37 and 5 at 40 cm⁻¹.", "In the vibration at 117 cm⁻¹, with the largest move of an atom taken as 0.1 Å, the first-order changes of length include −0.01 to +0.09 Å for Mg–Te (2.77 to 2.90 Å long, and changing most at 2.90) and 0.00 to +0.10 Å for Cd–Te (2.80 to 2.91 Å long, and changing most at 2.91).", "For the three strongest lines above 50 cm⁻¹, the sites with at least 15% of the kinetic energy are: Te2 (51%), Te3 (21%) and Cd (19%) in the A1 line at 117 cm⁻¹; Te3 (54%) and Cd (26%) in the B2 line at 54 cm⁻¹; Te2 (63%) and Cd (17%) in the B1 line at 65 cm⁻¹. An element's sites are numbered in the structure's order.", "With a least direct gap of only 1.87 eV in r²SCAN+rVV10, the Raman strengths are rough, and in our test a gap of 1.2 eV gave ZnO the wrong strongest line. They grow fast as a gap narrows, so any error in the gap shows in them, and a laser of 2.33 eV that is near the real gap, or above it, gives other strengths, by resonance.", "Polar modes are given at their transverse frequencies, with only the Raman area that is scattered within about 15 cm⁻¹ of those. Their longitudinal and oblique waves scatter at other frequencies, up to 278 cm⁻¹, and are left out of the lines, the total and the shares.", "The remaining notes are on the crystal's structure and ground state.", "Another structure of this formula, one from the Materials Project in space group R3m, lies 68 meV per atom below the crystal."]}, "run_times": {"this_property": ["r²SCAN+rVV10 finite-difference Γ-point phonons with their ground state (8 atoms, 54 k-points): 60 s on 16 vCPUs (AMD EPYC).", "r²SCAN DFPT permittivity and Born charges with their ground state (8 atoms, 54 k-points, further k-points of its own for the field's response): 40 s on 16 vCPUs (AMD EPYC).", "r²SCAN DFPT Raman tensors and χ⁽²⁾ with their ground state (8 atoms, 45 k-points, 324-point k-mesh for the density and further k-points of its own for the field's response): 5.3 min on 16 vCPUs (AMD EPYC).", "Together these used 1.8 vCPU-hours."]}}